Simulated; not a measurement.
{"formula": "Y(SeO4)F", "space_group": "C2/m", "property": "band gap", "method": {"name": "HSE06, without phonons or spin–orbit coupling, but for the values that name the coupling", "program": "dft"}, "notes": ["HSE06's band edges were sought on its k-mesh, at points where the ground state's bands lie at or near their edges, and where its own levels pointed to a narrower gap. So a place that symmetry doesn't fix is usually taken from those bands, and is only rough.", "Coordinates of k are in the reciprocal axes of the conventional cell."], "values": {"band_gap_eV": 6.42, "gap_type": "indirect, but nearly direct", "valence_top_at": "near k = (0.33, 0.62, −0.13)", "conduction_bottom_at": "Γ", "least_direct_gap_eV": 6.44, "least_direct_gap_at": "Γ", "band_gap_with_spin_orbit_eV": 6.42}, "structure": {"cell": {"a": 9.065, "b": 7.114, "c": 6.657, "beta": 106.1}, "sites": [["Y", "4i", 0.2053, 0, 0.1199], ["Se", "4i", 0.35, 0, 0.7188], ["O", "4i", 0.2392, 0, 0.4824], ["O", "4i", 0.469, 0, 0.2686], ["O", "8j", 0.1922, 0.3228, 0.1438], ["F", "4i", 0.0226, 0, 0.8258]], "relaxed_in": "r²SCAN", "starting_structure": "a calculated one from the Alexandria database"}, "ground_state": {"method": "r²SCAN", "program": "dft", "energy_above_hull_meV_per_atom": 0, "band_gap_eV": 5.06, "magnetic_order": "none"}, "notes_on_the_results": {"notes": ["Spin–orbit coupling doesn't change the gap in r²SCAN on this structure, and so is taken not to change HSE06's."], "on_the_method": {"known_error": "In our tests on 19 crystals other than halides to which it gave over 6 eV, HSE06 missed the measured gap, mostly an edge of absorption, by 0.65 eV on average, and was usually too narrow."}}, "run_times": {"this_property": ["HSE06 single point with band energies (14 atoms, 30 k-points, bands at 9 k-points): 25 s on 16 vCPUs (AMD EPYC).", "r²SCAN+SOC single point with band energies (14 atoms, 48 k-points, with a search for the band edges over many further k-points): 13 s on 16 vCPUs (AMD EPYC).", "Together these used 10 vCPU-minutes.", "Of these, the runs added for a study of the band edges with spin–orbit coupling (methods run: r²SCAN+SOC) used 3.5 vCPU-minutes.", "A calculation may also rest on runs that weren't added for it."]}}